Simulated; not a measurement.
{"formula": "Cs3RbK4I8", "space_group": "R-3m", "property": "orbital make-up of the electronic states", "method": {"name": "r²SCAN+rVV10, with Löwdin's projections of the states", "program": "our DFT code", "known_error": "In our tests on 61 crystals, our DFT code and VASP agreed within 0.05 eV on a centre and 1 point on a share nine times in ten, but another choice of orbitals often changes a share by 10 to 60% of itself, and typically moves a centre by 0.1 eV, or by 0.3 for an early metal's d and 0.7 for a metal's p."}, "notes": ["Our DFT code projects the states on free atoms' orbitals, made orthogonal by Löwdin's method, and our own script averages over energy, so counts and shares are approximate.", "A shell's centre is the mean energy of the middle 80% of its filled states, over all its element's atoms, and its marks are the means around their 10% and 90% points. Its count includes its share of the bonds, so a formally empty shell has one too.", "Energies are from the valence-band top, and states are counted down to −17 eV. A shell may have gaps between its marks, so its centre is a mean and needn't be a level. Weight in a distant band can pull a mark far out, and the centre too.", "The shares of the highest filled and the lowest empty state are means over any states that are degenerate with them. Those within 0.3 eV can differ, since a flatter band nearby can outweigh that state.", "The empty d shell of Cs isn't projected on, so the other atoms' shares take in part of that weight.", "These states are calculated without spin–orbit coupling, which would split Cs 5p, I 5p and Rb 4p.", "The remaining notes are on the crystal's structure and ground state.", "The gap of a halide in r²SCAN+rVV10 is typically 25 to 35% too narrow, by our tests.", "With spin–orbit coupling a gap in r²SCAN+rVV10 is usually too narrow, so it needn't be nearer the real one than the gap without."], "caution": "Some of these results are doubtful; see the notes after them.", "structure": {"cell": {"a": 10.264, "c": 25.515}, "sites": [["Cs", "9d", 0.5, 0, 0.5], ["Rb", "3b", 0, 0, 0.5], ["K", "3a", 0, 0, 0], ["K", "9e", 0.5, 0, 0], ["I", "6c", 0, 0, 0.259], ["I", "18h", 0.1634, 0.8366, 0.5905]], "relaxed_in": "r²SCAN+rVV10", "starting_structure": "a calculated one from the Alexandria database"}, "values": {"filled_shells": {"Cs 5p": {"electrons_per_atom": 6.0, "centre_eV": -6.89, "lower_mark_eV": -7.0, "upper_mark_eV": -6.8}, "Rb 4p": {"electrons_per_atom": 6.0, "centre_eV": -9.58, "lower_mark_eV": -9.7, "upper_mark_eV": -9.5}, "K 3p": {"electrons_per_atom": 6.0, "centre_eV": -12.24, "lower_mark_eV": -12.4, "upper_mark_eV": -12.2}, "I 5p": {"electrons_per_atom": 5.7, "centre_eV": -0.48, "lower_mark_eV": -0.9, "upper_mark_eV": -0.2}}, "shares_within_0.3_eV_of_the_valence_band_top_percent": {"I 5p": 98, "the rest": 2}, "shares_within_0.3_eV_of_the_conduction_band_bottom_percent": {"I 5p": 2, "the rest": 98}, "shares_of_the_highest_filled_state_percent": {"I 5p": 99, "the rest": 1}, "shares_of_the_lowest_empty_state_percent": {"the rest": 100}}, "ground_state": {"method": "r²SCAN+rVV10", "program": "our DFT code", "energy_above_hull_meV_per_atom": 23, "magnetic_order": "none"}, "notes_on_the_results": {"notes": ["The highest energy at which Cs 5p holds most of the states is −6.76 eV, and the next band begins 5.55 eV above that. The highest energy at which Rb 4p holds most of the states is −9.51 eV, and the next band begins 2.50 eV above that. The highest energy at which K 3p holds most of the states is −12.11 eV, and the next band begins 1.30 eV above that.", "The rest of the states lies in shells that aren't named, such as most elements' outer s, or in no orbital, as between the atoms. At the conduction-band bottom it is so large that the named shells are a poor description. Most metals' empty p shells aren't projected on, so their neighbours' counts and shares take in part of that weight."]}, "run_times": {"this_property": ["Our DFT code, r²SCAN+rVV10 single point with density of states (16 atoms, 3×3×3 k-mesh, 7×7×7 k-mesh for the density of states): 53 s on 16 vCPUs (Intel Xeon)."]}}